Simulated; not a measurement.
{"series": "The hop of an interstitial Sb in crystals with a gap, at the charge +1", "what_changes": "the host", "about": "These values are gathered from the members' own records, and the series may have further members that aren't given here. A pair of members is compared in the methods that have both. The methods disagree on it if two put it in opposite orders, each by more than any stated margin, and it's otherwise too close to tell if one is within that margin. Signs are counted likewise. A percentage is null where the mean size is within the margin. Agreement between methods doesn't show that they're right.", "quantities": [{"quantity": "the migration volume, in Å³", "methods_and_checks": ["Plane-wave PAW DFT, from supercells' stresses, with each method on its own lattice. This kind missed its check against measurements. The main methods missed five measured migration volumes, all small, by 93% of their mean size on average. Only one was in a host with a gap, germanium, where r²SCAN has the right sign but over twice the size. No saddle's anisotropy was checked. A migration volume can depend on the supercell's size, mostly in oxides and Ge. In r²SCAN a larger supercell changed 13 of 77 migration volumes by over 10% and 0.5 Å³, with a median of 19% among those. Ten of them were among the 32 in oxides, and two among the five in Ge."], "members": [{"member": "bixbyite Sc2O3"}, {"member": "germanium", "note": "In its lowest form the added Sb has taken a site of Ge, and the lattice nearby has made room for the Ge that it ousted."}, {"member": "zinc-blende AlAs", "note": "The atom that moves most is As. In its lowest form the added Sb has taken a site of As, and the lattice nearby has made room for the As that it ousted.", "HSE06": -3.9, "PBEsol": -4.3}, {"member": "zinc-blende BAs", "r²SCAN": -2.9, "HSE06": -2.9, "PBEsol": -2.9}, {"member": "zinc-blende GaAs", "note": "In its lowest form the added Sb has taken a site of As, and the lattice nearby has made room for the As that it ousted.", "r²SCAN": -3.2}, {"member": "zinc-blende GaP", "note": "The atom that moves most is P. In its lowest form the added Sb has taken a site of P, and the lattice nearby has made room for the P that it ousted.", "r²SCAN": -3.6, "HSE06": -3.8, "PBEsol": -4.2}, {"member": "zinc-blende InP", "note": "The atom that moves most is P. In its lowest form the added Sb has taken a site of P, and the lattice nearby has made room for the P that it ousted.", "r²SCAN": -2.8, "HSE06": -3.3, "PBEsol": -3.9}, {"member": "zinc-blende ZnS", "r²SCAN": -1.7, "HSE06": -0.8, "PBEsol": -1.6}, {"member": "zinc-blende ZnSe", "note": "The atom that moves most is Zn.", "r²SCAN": -4.3, "HSE06": -3.7, "PBEsol": -5.4}, {"member": "zinc-blende ZnTe", "r²SCAN": -4.5, "HSE06": -4.1, "PBEsol": -4.8}, {"member": "β-Si3N4", "r²SCAN": -0.1, "HSE06": -0.1, "PBEsol": -0.1}]}]}